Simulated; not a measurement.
{"formula": "LaCo2P2", "space_group": "I4/mmm", "property": "phonon-limited electrical resistivity", "method": {"name": "An attempt at harmonic phonons and their coupling to each spin's electrons by linear response in PBEsol, without spin–orbit coupling, and then at the Boltzmann equation with the spins held as they came out, whose result our own script scales to the converged plasma energies", "program": "dft"}, "notes": ["Magnons and disorder of the spins are left out. They add to the resistivity and mix the two spins' currents, the more so the nearer the ordering temperature is, which isn't calculated here.", "These numbers are for spins that are held in order, which can itself make directions differ. If the real crystal orders only below 300 K, or not at all, then at 300 K its current isn't polarised, and any disordered moments may scatter more than the phonons do.", "It's in PBEsol since the DFT code's linear response in r²SCAN doesn't take magnets.", "The remaining notes are on the crystal's structure and ground state.", "r²SCAN can give a metal moments that are too large, or that the real one lacks, and can choose the wrong order."], "caution": "Some of these results are doubtful; see the notes after them.", "structure": {"cell": {"a": 3.806, "c": 11.009}, "sites": [["La", "2a", 0, 0, 0], ["Co", "4d", 0, 0.5, 0.25], ["P", "4e", 0, 0, 0.3503]], "relaxed_in": "r²SCAN", "starting_structure": "a calculated one from the Materials Project"}, "values": {"resistivity_300K_microohm_cm": null}, "measured": ["The measured Curie temperature is 133 K, from magnetisation isotherms, on a single crystal (Imai et al., Physical Review B, 2015)."], "ground_state": {"method": "r²SCAN", "program": "dft", "energy_above_hull_meV_per_atom": 0, "magnetic_order": "antiferromagnetic", "kind_of_order_is_decided_in_this_method": false}, "notes_on_the_results": {"notes": ["No value is given. PBEsol loses or turns 52% of its moments, so the response would be of another state than the ground state's. Either state may be the real one.", "The run's numbers follow all the same. They may be far off.", "The DFT code relaxed the crystal again in PBEsol, starting from the ground state's magnetic order, where its volume is 3.5% smaller and its cell's proportions change by 4%. The moments within its atoms' spheres are 53% below the ground state's. Linear response gave its harmonic phonons and their coupling to each spin's electrons, on a mesh that stands for a supercell 11 Å wide.", "With the spins held as they came out, the Boltzmann equation gives a perfect crystal 45.5 μΩ cm from phonons at 300 K, as the inverse of its mean conductivity. It is 49.0 in the plane of a and b, and 39.8 along c. The mean free path, weighted by the current, is 4.31 nm.", "Carriers, in PBEsol: those of each spin have a plasma energy of 2.54 eV and 0.33 states per eV per atom, with λ = 0.59 and λ_tr = 0.54. λ_tr counts each collision by how much it turns the current.", "The two spins conduct alike along every direction, so the current isn't polarised.", "By Drude's formula, the resistivity is scaled from the plasma energies on the Fermi surface's mesh to the converged ones. On half as many points along each axis of that mesh, it differs by up to 7%. For any spin that carries much of the current, the full mesh's density of states is within 3% of the converged one. The phonons' own mesh wasn't refined. The phonons were calculated directly at none of the wavevectors that would double the magnetic cell, so an instability there could be missed.", "The remaining notes are on the crystal's structure and ground state.", "Learned potentials relaxed some other structures of this formula and put them higher, and DFT didn't calculate them, so one may still be lower.", "The magnetic order is undecided, since the lowest states are too close to rank with confidence."], "on_the_method": {"known_error": "It leaves out magnons and disorder of the spins, and in our tests it gave 0.24 to 0.79 times the measured resistivities of seven magnets that are ordered at 300 K, and Fe's current a polarisation of 21%, against 77% measured in a film (arXiv:2412.20531). Those runs had passed the checks that this one failed."}}, "run_times": {"this_property": ["PBEsol single point, 2 runs (10 atoms, spin-polarised): 6 s (64 k-points) and 25 s (588 k-points) on 4 vCPUs (AMD EPYC).", "PBEsol relaxation (10 atoms, 256 k-points, spin-polarised, 7 steps): 14 s on 16 vCPUs (AMD EPYC).", "PBEsol DFPT electron–phonon coupling with its ground state and Boltzmann resistivity (10 atoms, 243 k-points, 9-point q-mesh, 4,608-point fine k- and q-mesh, spin-polarised): 21 min on 60 vCPUs (Intel Xeon).", "Together these used 21 vCPU-hours."]}}